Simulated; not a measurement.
{"formula": "Cs2TlAg2Br7", "space_group": "I4/mmm", "property": "band gap", "method": {"name": "HSE06, without phonons or spin–orbit coupling, but for the values that name the coupling", "program": "dft", "known_error": "In our tests HSE06 closed several narrow gaps, of up to 0.3 eV, and an optical one of 0.75 eV. A zero can also be false where the real crystal has a lower symmetry."}, "notes": ["The calculation keeps the crystal's symmetry, so it could miss a gap that needs orbitals or charges to order, or atoms to pair."], "caution": "The crystal's structure or ground state is in some doubt; see the notes after the results.", "structure": {"cell": {"a": 5.347, "c": 27.704}, "sites": [["Cs", "4e", 0, 0, 0.1786], ["Tl", "2a", 0, 0, 0], ["Ag", "4e", 0, 0, 0.4048], ["Br", "2b", 0, 0, 0.5], ["Br", "4e", 0, 0, 0.3079], ["Br", "8g", 0, 0.5, 0.0875]], "relaxed_in": "r²SCAN+rVV10", "starting_structure": "a calculated one from the Alexandria database"}, "values": {"band_gap_eV": 0.0, "band_gap_with_spin_orbit_eV": 0.0}, "ground_state": {"method": "r²SCAN+rVV10", "program": "dft", "energy_above_hull_meV_per_atom": 40, "band_gap_eV": 0.0, "band_gap_with_spin_orbit_eV": 0.0, "magnetic_order": "none"}, "notes_on_the_results": {"notes": ["When HSE06 is made self-consistent with spin–orbit coupling, there is still no gap.", "The remaining notes are on the crystal's structure and ground state.", "In our runs, under 1% of the halogen-rich crystals that began from a measured structure were metals without moments. So the real crystal may distort, split its valences or take moments, and have a gap, though HSE06 seldom opened one in such a metal's own structure."]}, "run_times": {"this_property": ["HSE06 single point with band energies (12 atoms, 49 k-points, bands at 4 k-points): 39 s on 16 vCPUs (Intel Xeon).", "HSE06 single point (12 atoms, 49 k-points): 32 s on 16 vCPUs (Intel Xeon).", "r²SCAN+SOC single point with band energies (12 atoms, 72 k-points, with a search for the band edges over many further k-points): 28 s on 16 vCPUs (Intel Xeon).", "HSE06+SOC single point with band energies (12 atoms, 49 k-points, bands at 1 k-point): 3.0 min on 32 vCPUs (Intel Xeon).", "r²SCAN single point, 2 runs (12 atoms): 10 s (25 k-points) and 30 s (243 k-points) on 4 vCPUs (Intel Xeon).", "r²SCAN single point with band energies (12 atoms, 128 k-points, bands at 65 k-points): 12 s on 16 vCPUs (Intel Xeon).", "Together these used 2.1 vCPU-hours."]}}